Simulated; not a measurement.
{"formula": "PdCrO2", "space_group": "R-3m", "property": "surface energy and work function", "of": {"face": "(0 1 -1 2)", "termination": "O, with PdCr at 0.54 Å beneath it as cut"}, "method": {"name": "r²SCAN on a slab", "program": "dft", "known_error": "In our r²SCAN tests on four faces of Fe and Ni, work functions were 0.25 to 1.0 eV too low, and Fe's mean surface energy matched measurement; other magnets' are untested."}, "notes": ["The slab was started in the crystal's magnetic order, and no other was tried at the face.", "The surface stress is rough: in our test on one face of a metal, it went from 0.8 to 1.9 N/m with the mesh and the thickness.", "The moments are sizes, for each element's outermost atoms, however deep those lie. Each is within a sphere whose radius is about 0.4 of its atom's shortest bond, so a change in that bond at the face changes the value by that alone.", "The slab's atoms weren't shaken in DFT, so any distortion that orders the orbitals at the face may have been missed. In our tests with a U on six faces whose ions have a choice of orbitals, shaking lowered two surface energies, by 12 and 23%.", "The slab is bare and stoichiometric. A learned potential (PET-OMat) chose its cut and starting positions, from which r²SCAN relaxed it. A reconstruction may have been missed, and no other thickness was tried.", "The remaining notes are on the crystal's structure and ground state.", "Without a U, r²SCAN can turn an insulating oxide or halide with moments into a metal.", "r²SCAN can give a metal moments that are too large, or that the real one lacks, and can choose the wrong order."], "caution": "Some of these results are doubtful; see the notes after them.", "structure": {"cell": {"a": 2.917, "c": 18.17}, "sites": [["Pd", "3a", 0, 0, 0], ["Cr", "3b", 0, 0, 0.5], ["O", "6c", 0, 0, 0.1106]], "relaxed_in": "r²SCAN", "starting_structure": "a calculated one from the Materials Project", "slab": {"atoms": 48, "thickness_A": 14.6, "surface_cell": {"a": 5.81, "b": 6.29, "gamma": 90.0}}}, "values": {"surface_energy_J_per_m2": 1.31, "work_function_eV": 4.7, "tensile_surface_stress_averaged_over_directions_N_per_m": 0.8, "outer_atoms_move_out_from_slab_middle_A": {"O": -0.04}, "moment_within_spheres_of_topmost_atoms_μB": {"Cr": 2.26}, "their_moment_within_spheres_in_the_crystal_μB": {"Cr": 2.34}}, "ground_state": {"method": "r²SCAN", "program": "dft", "energy_above_hull_meV_per_atom": 0, "magnetic_order": "antiferromagnetic"}, "notes_on_the_results": {"notes": ["The cut breaks 10.9 Cr–O (1.97 Å) and 10.9 Pd–Pd (2.90 to 2.94 Å) bonds per nm², for the two new faces together.", "In r²SCAN+U (U = 1 eV on Cr) the crystal is a metal. Here it's relaxed and cut without the U, which our slabs keep only for closed shells, or for magnets with a clear gap. The slab's d or f electrons may still have settled in other orbitals than the crystal's, which isn't checked directly.", "The remaining notes are on the crystal's structure and ground state.", "A non-collinear magnetic order, of which none was calculated, is likely to be lower.", "In its magnetic order, a distortion strains the crystal by up to 0.5% and shifts atoms by up to 0.02 Å, which is averaged out in the structure that is given."]}, "run_times": {"this_property": ["The learned potential PET-OMat, first guess at the structure, which DFT may not use (16 atoms): 8 s on 4 vCPUs (AMD EPYC).", "The learned potential PET-OMat, screening and relaxations of candidate slabs, 3 runs (at most 96 atoms): from 59 s (1 face) to 3.4 min (10 faces) on 16 vCPUs (AMD EPYC), summing to 5.8 min.", "r²SCAN relaxation in a fixed cell, 4 runs (spin-polarised, cell with vacuum): from 81 s (32 atoms, 56 k-points, 7 steps) to 12 min (80 atoms, 21 k-points, 8 steps) on 16 vCPUs (AMD EPYC), summing to 23 min.", "r²SCAN single point, 7 runs (spin-polarised): from 49 s (16 atoms, 1,210 k-points) to 11 min (80 atoms, 50 k-points, cell with vacuum) on 16 vCPUs (AMD EPYC), summing to 26 min.", "Together these used 15 vCPU-hours.", "These runs were for 4 cuts of its faces together."]}}